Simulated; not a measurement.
{"formula": "BaAlGeF", "space_group": "P4/nmm", "property": "surface energy and work function", "of": {"face": "(1 0 2)", "termination": "AlF, with BaGe at 0.60 Å beneath it as cut"}, "method": {"name": "r²SCAN on a slab", "program": "dft", "known_error": "In our r²SCAN tests, work functions were 0.2 eV too low on average and up to 0.7 (37 faces of 16 crystals), and five elements' mean surface energies within 21% of measurement; compounds' are untested."}, "notes": ["Those differ slightly, which adds to the error of any difference between the runs, and can by itself fail a check.", "The surface stress is rough: in our test on one face of a metal, it went from 0.8 to 1.9 N/m with the mesh and the thickness.", "The cut breaks 7.3 Ba–Ge (3.52 Å), 3.6 Al–Al (2.99 Å), 3.6 Al–Ge (2.61 Å) and 3.6 Ba–F (2.63 Å) bonds per nm², for the two new faces together.", "The slab is bare and stoichiometric. A learned potential (PET-OMat) chose its cut and starting positions, from which r²SCAN relaxed it. A reconstruction may have been missed, and no other thickness was tried."], "caution": "The crystal's structure or ground state is in some doubt; see the notes after the results.", "structure": {"origin_choice": 2, "cell": {"a": 4.227, "c": 9.894}, "sites": [["Ba", "2c", 0.25, 0.25, 0.3418], ["Al", "2a", 0.75, 0.25, 0], ["Ge", "2c", 0.25, 0.25, 0.8452], ["F", "2b", 0.75, 0.25, 0.5]], "relaxed_in": "r²SCAN", "starting_structure": "a calculated one from the Materials Project", "slab": {"atoms": 32, "thickness_A": 12.9, "surface_cell": {"a": 4.23, "b": 13.01, "gamma": 90.0}}}, "values": {"surface_energy_J_per_m2": 0.55, "work_function_eV": 3.02, "tensile_surface_stress_averaged_over_directions_N_per_m": 0.8, "outer_atoms_move_out_from_slab_middle_A": {"Al": -0.29, "F": 0.02}}, "ground_state": {"method": "r²SCAN", "program": "dft", "energy_above_hull_meV_per_atom": 0, "magnetic_order": "none"}, "notes_on_the_results": {"notes": ["The remaining notes are on the crystal's structure and ground state.", "The ground state's bands, in r²SCAN, touch or overlap only slightly, and that functional can close a real gap."]}, "run_times": {"this_property": ["The learned potential PET-OMat, first guess at the structure, which DFT may not use (8 atoms): 11 s on 4 vCPUs (AMD EPYC).", "The learned potential PET-OMat, screening and relaxations of candidate slabs, 3 runs (at most 112 atoms): from 22 s (1 face) to 4.0 min (13 faces) on 16 vCPUs, summing to 4.8 min.", "r²SCAN relaxation in a fixed cell, 2 runs (cell with vacuum): 28 s (24 atoms, 36 k-points, 6 steps) and 33 s (32 atoms, 27 k-points, 5 steps) on 16 vCPUs (AMD EPYC).", "r²SCAN single point, 3 runs: from 16 s (16 atoms, 700 k-points) to 44 s (32 atoms, 65 k-points, cell with vacuum) on 16 vCPUs (AMD EPYC), summing to 98 s.", "r²SCAN single point, 2 runs (8 atoms): 46 s (1,248 k-points) and 77 s (1,365 k-points) on 4 vCPUs (AMD EPYC).", "r²SCAN relaxation in a fixed cell (32 atoms, 49 k-points, cell with vacuum, 6 steps): 4.0 min on 16 vCPUs (AMD EPYC).", "r²SCAN single point (32 atoms, 100 k-points, cell with vacuum): 68 s on 16 vCPUs (AMD EPYC).", "Together these used 3.5 vCPU-hours.", "These runs were for 3 cuts of its faces together."]}}